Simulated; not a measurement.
{"formula": "UPdGa5", "space_group": "P4/mmm", "property": "orbital make-up of the electronic states", "method": {"name": "r²SCAN, with Löwdin's projections of the states", "program": "our DFT code", "known_error": "In our tests on 61 crystals, our DFT code and VASP agreed within 0.05 eV on a centre and 1 point on a share nine times in ten, but another choice of orbitals often changes a share by 10 to 60% of itself, and typically moves a centre by 0.1 eV, or by 0.3 for an early metal's d and 0.7 for a metal's p."}, "notes": ["Our DFT code projects the states on free atoms' orbitals, made orthogonal by Löwdin's method, and our own script averages over energy, so counts and shares are approximate.", "A shell's centre is the mean energy of the middle 80% of its filled states, over all its element's atoms, and its marks are the means around their 10% and 90% points. Its count includes its share of the bonds, so a formally empty shell has one too.", "Energies are from the Fermi level, and states are counted down to −12 eV, or −17 for U 6d, Ga 4s and Ga 4p. A shell may have gaps between its marks, so its centre is a mean and needn't be a level. Weight in a distant band can pull a mark far out, and the centre too.", "In reality the 5f states of U are much changed by spin–orbit coupling and by correlation, which are left out, so their figures are only a rough guide.", "Densities of states are of both spins, and are converged to about 5%, except beside narrow peaks and in dips. Those at the Fermi level are averaged over about 0.1 eV, so beside a steep edge they take in its tail.", "The rest of the states lies in shells that aren't named, such as most elements' outer s, or in no orbital, as between the atoms. Most metals' empty p shells aren't projected on, so their neighbours' counts and shares take in part of that weight.", "The d shell of U is wide enough to take in part of the neighbours' states, so its weight in the filled states and at the Fermi level can be too high.", "The remaining notes are on the crystal's structure and ground state.", "A partly filled 5f shell has several states in r²SCAN, and a calculation can end in one that is up to 0.1 eV per atom above the lowest, with another gap and another ranking of the magnetic orders. In our tests, r²SCAN's volumes for metals with moments on uranium ran from 4% too small to 7% too large.", "DFT can miss strong correlation in the 5f bands of uranium, so the real states at the Fermi level may be quite different.", "r²SCAN can give a metal moments that are too large, or that the real one lacks, and can choose the wrong order."], "caution": "The crystal's structure or ground state is in some doubt; see the notes after the results.", "values": {"filled_shells": {"U 6d": {"electrons_per_atom": 3.2, "centre_eV": -3.47, "lower_mark_eV": -7.5, "upper_mark_eV": -0.9}, "U 5f": {"electrons_per_atom": 3.0, "centre_eV": -0.87, "lower_mark_eV": -2.2, "upper_mark_eV": -0.2}, "Pd 4d": {"electrons_per_atom": 9.1, "centre_eV": -4.33, "lower_mark_eV": -6.1, "upper_mark_eV": -2.7}, "Ga 4s": {"electrons_per_atom": 1.0, "centre_eV": -6.41, "lower_mark_eV": -9.2, "upper_mark_eV": -2.5}, "Ga 4p": {"electrons_per_atom": 1.8, "centre_eV": -3.45, "lower_mark_eV": -8.0, "upper_mark_eV": -0.8}}, "states_at_the_fermi_level_per_eV_per_atom": 0.42, "mean_states_per_eV_per_atom_in_ranges_from_the_fermi_level": {"−1.5 to 0 eV": 0.55, "−0.3 to 0 eV": 0.46, "0 to 0.3 eV": 0.38, "0 to 1.5 eV": 0.77}, "shares_at_the_fermi_level_percent": {"U 5f": 41, "Ga 4p": 32, "U 6d": 12, "Pd 4d": 6, "Ga 4s": 6, "the rest": 2}, "states_at_the_fermi_level_per_eV_per_atom_of_its_element": {"U 6d": 0.36, "U 5f": 1.23, "Pd 4d": 0.18, "Ga 4s": 0.034, "Ga 4p": 0.19}}, "structure": {"cell": {"a": 4.319, "c": 6.894}, "sites": [["U", "1a", 0, 0, 0], ["Pd", "1b", 0, 0, 0.5], ["Ga", "1c", 0.5, 0.5, 0], ["Ga", "4i", 0, 0.5, 0.2975]], "relaxed_in": "r²SCAN", "starting_structure": "a calculated one from the Open Quantum Materials Database"}, "ground_state": {"method": "r²SCAN", "program": "our DFT code", "energy_above_hull_meV_per_atom": 0, "magnetic_order": "antiferromagnetic"}, "notes_on_the_results": {"notes": ["Within 1.5 eV of the Fermi level the density of states, per eV and atom and averaged over about 0.1 eV, is highest (1.48) at +1.15 eV. Within 1.5 eV of the Fermi level it is lowest (0.36) at −0.50 eV.", "The remaining notes are on the crystal's structure and ground state.", "The ground state's moments on uranium are the spins alone, without the orbital moments that spin–orbit coupling brings. The real moments on uranium, and their order, may be quite different, and in many such metals they vanish."]}, "run_times": {"this_property": ["Our DFT code, r²SCAN single point with density of states (14 atoms, 7×7×7 k-mesh, 12×12×12 k-mesh for the density of states, spin-polarised): 82 s on 16 vCPUs (AMD EPYC)."]}}